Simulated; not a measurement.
{"title": "Ca dissolved in TiB₂", "series": ["Ca in conducting borides, oxides and phosphides, on a metal's site", "Guests in TiB₂, on the Ti site"], "method": "Plane-wave PAW DFT in our DFT code, in a neutral periodic cell of the ideal crystal, of fixed size, at 0 K, with no zero-point energy or spin–orbit coupling. The learned potential PET-OMat-S 1.0 proposed starting structures, and gives none of the values. r²SCAN relaxed them with quicker settings: a 2×2×2 k-mesh, a smearing of 0.2 eV, coarser grids, larger cores for a host's late metals, and plane waves that fade out around 390 eV. r²SCAN's energies are single points at those structures, on a 6×6×5 mesh (interpolated from a coarser one) with that cutoff at 390 eV and a search for lower electronic and magnetic states, and are extrapolated from a smearing of 0.1 eV to none. PBEsol, RPBE and optB86b-vdW gave single points on the coarse mesh, with spin only where r²SCAN has moments and with those structures stretched to each one's own lattice, and take r²SCAN's correction for the mesh.", "definitions": "A solution energy is that of putting one guest atom in the crystal, and is positive where that costs energy. The guest comes from face-centred cubic Ca. A removed host atom goes to a reservoir at either of two limits. Each is where the host meets that pure element (hexagonal close-packed Ti; α-rhombohedral B) or, if that comes first, where the other element's vacancies cost nothing. Each method has its own limits, which are named as in r²SCAN. These are outer bounds, which ignore antisites, the host's other compounds and any that the guest would form. A relaxation volume is by how much the defect would swell the crystal at a fixed shape (which the bulk modulus also assumes), from the cell's pressure. The strain energy is roughly what that swelling would take off the solution energy, and hasn't been taken off. A route's highest saddle includes the making of any vacancy, and so is its activation energy in equilibrium, along its easiest direction. Routes and sites that aren't listed aren't compared, and may be lower.", "known_errors": "These solution energies haven't been checked against measurements. In compounds, activation energies were on average 51% off the measured ones, and 9 of 10 were too high. That misses our mark for the values. In tests, a final mesh 1.6 times as dense moved 9 solution energies by 0.03 eV on average (0.9% of their size, and 0.06 eV at most). Cells of twice the size moved 15 solution energies by 0.05 eV on average (1.4% of their size, and 0.19 eV at most). VASP in our DFT code's place moved 9 solution energies by 0.01 eV on average (0.3% of their size, and 0.03 eV at most).", "doubts": ["Some of these results are doubtful; see the notes after them."], "host": {"name": "TiB₂", "structure": "AlB₂ type", "space_group": "P6/mmm (191)", "r²SCAN lattice constants, Å": [3.025, 3.025, 3.222], "r²SCAN bulk modulus, GPa": 263, "supercell": "192 sites, at least 12.1 Å from their images", "formation energy, eV per atom": {"r²SCAN": -1.12, "PBEsol": -1.13, "RPBE": -1.04, "optB86b-vdW": -1.1}, "r²SCAN mean Bader charges, e": {"Ti": 1.54, "B": -0.77}, "r²SCAN chemical potentials, in eV from the pure elements'": {"Ti-rich": {"Ti": 0.0, "B": -1.68}, "B-rich": {"Ti": -3.36, "B": 0.0}}}, "sites": {"on the Ti site": {"solution energy, eV": {"against pure Ti": {"r²SCAN": 4.08, "PBEsol": 4.09, "RPBE": 4.07, "optB86b-vdW": 3.81}, "Ti-rich": {"r²SCAN": 4.08, "PBEsol": 4.09, "RPBE": 4.07, "optB86b-vdW": 3.81}, "B-rich": {"r²SCAN": 0.72, "PBEsol": 0.7, "RPBE": 0.96, "optB86b-vdW": 0.52}}, "agreement": "r²SCAN, PBEsol, RPBE and optB86b-vdW put its value against pure Ti from 3.81 to 4.09 eV, a spread of 7% of r²SCAN's value.", "in r²SCAN": {"guest's nearest atoms' distances, Å": {"B": [2.43, 2.43, 2.43, 2.43, 2.43, 2.43, 2.43, 2.43, 2.43, 2.43, 2.43, 2.43], "Ti": [3.03, 3.03, 3.03, 3.03, 3.03, 3.04]}, "guest's Bader charge, e": 1.13, "guest's Bader volume, Å³": 9.2, "guest's moment, μB": 0.0, "relaxation volume, Å³": 7.9, "those distances in the perfect crystal, Å": {"B": [2.38, 2.38, 2.38, 2.38, 2.38, 2.38, 2.38, 2.38, 2.38, 2.38, 2.38, 2.38], "Ti": [3.02, 3.02, 3.02, 3.02, 3.02, 3.02]}, "guest's distance from the site, Å": 0.0, "largest move of a host atom, Å": 0.06, "strain energy of the fixed cell, eV": 0.03, "atoms around the guest (x y z from it, Å)": "B -1.53 0.89 1.67; B 0.00 -1.77 1.67; B -1.53 -0.88 1.67; B 0.00 1.77 1.67; B -1.53 0.88 -1.67; B 1.53 -0.88 1.67; B 0.00 -1.77 -1.67; B -1.53 -0.88 -1.67; B 1.53 0.89 1.67; B 0.00 1.77 -1.67; B 1.53 -0.88 -1.67; B 1.53 0.89 -1.67; Ti -1.52 -2.63 0.00; Ti -3.03 0.00 0.00; Ti 1.52 2.63 0.00; Ti -1.52 2.63 0.00; Ti 1.52 -2.63 0.00; Ti 3.04 0.00 0.00; Ti 0.00 0.00 3.25; Ti 0.00 0.00 -3.25"}}}, "compared": {"Ti-rich": {"each route's highest saddle over the guest on its lowest site, eV": {"by Ti vacancies": {"r²SCAN": 11.31, "PBEsol": 11.8, "RPBE": 10.73, "optB86b-vdW": 11.26}}}, "B-rich": {"each route's highest saddle over the guest on its lowest site, eV": {"by Ti vacancies": {"r²SCAN": 7.94, "PBEsol": 8.41, "RPBE": 7.62, "optB86b-vdW": 7.97}}}}, "notes_on_the_results": {"doubts": ["In r²SCAN the guest and a vacancy on the Ti sites still repel by 0.30 eV when 5.24 Å apart. If that comes from the cell's size, that site's solution, binding and activation energies are off by up to as much.", "The route by Ti vacancies has doubts, which its own record lists."]}, "run_times": ["r²SCAN relaxation of the perfect supercell, in our DFT code (192 atoms): 76 s on 16 vCPUs (AMD EPYC).", "r²SCAN single points at the full cutoff, on the fine mesh with a search for lower electronic states, and on the coarse mesh, in our DFT code (192 atoms): 831 s on 16 vCPUs (Intel Xeon).", "single points in PBEsol, RPBE, optB86b-vdW, in our DFT code (192 atoms): 170 s on 8 vCPUs (AMD EPYC).", "relaxations of a reference crystal or molecule in each functional, in our DFT code, 8 runs (2 to 36 atoms): 6 to 49 s each on 8 vCPUs (AMD EPYC, Intel Xeon 6975P-C).", "a search for single sites' forms with the learned potential PET-OMat-S 1.0, which only proposes structures (192 atoms): 99 s on 4 vCPUs (Intel Xeon).", "r²SCAN relaxations of one site, in our DFT code (192 atoms): 121 s on 8 vCPUs (AMD EPYC 9755).", "r²SCAN single points at the full cutoff, on the fine mesh with a search for lower electronic states, and on the coarse mesh, in our DFT code (192 atoms): 39 s on one H100.", "single points in PBEsol, RPBE, optB86b-vdW, in our DFT code (192 atoms): 11 s on one H100."]}